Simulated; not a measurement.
{"material": "Cu₃Au(111) on MgO(001) (rock salt structure)", "family": "metal films on oxides and halides", "design": {"metal": "Cu3Au(111)", "substrate": "MgO(001)"}, "interface": "Cu₃Au(111) on MgO(001) (rock salt structure)", "metal_structure": "L1₂", "model": "A clean film on a clean face, at 0 K. It is strained to a common cell with at least six of its atoms to a layer, and never to a smaller one or a multiple of that, even where the two lattices match, so it usually meets the face at many different sites. The work of adhesion is the work to part them, or twice the metal's surface energy if that is less. The contact angle follows from it by the Young–Dupré equation.", "method": "r²SCAN+rVV10 with PAW at 450 eV, in the DFT code. The learned potential PET-MAD searched for the face's reconstruction and the film's placing, and DFT relaxed the lowest that it found, with the ceramic's lower half held and the film's outer layers rigid. There is no dipole correction. Each material's crystal and surface energy, and an insulator's band edges, were calculated once beforehand, and aren't among this design's timed runs.", "check_against_measurements": {"summary": "The work of adhesion was compared with published wetting, mostly read at second hand (Harding 1970, Ogino 1973, Li 1992, Gladkikh 2015, and others). Nearly all is of liquid drops, whose works were divided by 0.78, the median ratio of the liquids' measured tensions to the calculated surface energies. On 46 pairs, changes were 0.73 J/m² off, against 0.84 for predicting none, but changes of substrate alone were no better than predicting none, and Fe, Co and Ni on silica came out about 1 J/m² too low. So the least change is supported only for a change of metal. A single contact angle, fitted to all pairs, does better, at 0.60. Pairs that reacted in the laboratory were left out, though some are allowed here, such as Ti on MgO. The angle was not scored, and the height and the barrier are unchecked. Three pairs that were found later, on Y₂O₃ and BaTiO₃, were missed by 0.4 to 0.6 J/m², and leave those figures nearly as they are. Only 16 of the listed crystals were compared, so the rest are unchecked, as are films of Sb, Bi and compounds.", "properties": {"work of adhesion": {"bar": "missed, with an error in a change of 0.73 J/m² where at most 0.45 was allowed, and 73% of signs right where 80% were needed", "least_change_taken_as_resolved": "0.8 J/m²"}}, "failed": {"a work of adhesion's change between two substrates": "an error in a change of 0.68 J/m², against a bar of 0.45 and 0.60 for predicting no change"}}, "known_limit": "The work to part is the strained film's, while the metal's surface energy is the unstrained one. The contact angle, the cap on the work of adhesion and any interface energy therefore mix the two, and may be biased where the strain changes the film's area by over 5%, as it does in this cell. The size of that bias wasn't calculated.", "warnings": ["The film is perfectly ordered, and none of its elements is let gather at a face. Its contact angle is only formal."], "work_of_adhesion_J_per_m2": 0.74, "work_to_part_J_per_m2": 0.74, "work_to_part_before_sides_relax_J_per_m2": 0.85, "work_to_part_by_PET_MAD_J_per_m2": 0.46, "given_back_as_sides_relax_J_per_m2": {"film": 0.07, "ceramic": 0.03}, "contact_angle_degrees": 123, "metal_surface_energy_J_per_m2": 1.63, "ceramic_surface_energy_mean_of_both_faces_J_per_m2": 1.26, "first_layer_above_highest_ceramic_atom_angstrom": 2.7, "first_layer_to_nearest_ceramic_atom": {"Au–O": {"least_angstrom": 2.83, "mean_angstrom": 3.03, "film_atoms": 6, "film_atoms_near_the_least": 4, "near_means_within_angstrom": 0.35}, "Au–Mg": {"least_angstrom": 2.92, "mean_angstrom": 3.0, "film_atoms": 6, "film_atoms_near_the_least": 6, "near_means_within_angstrom": 0.35}, "Cu–O": {"least_angstrom": 2.17, "mean_angstrom": 3.06, "film_atoms": 18, "film_atoms_near_the_least": 2, "near_means_within_angstrom": 0.35}, "Cu–Mg": {"least_angstrom": 2.98, "mean_angstrom": 3.09, "film_atoms": 18, "film_atoms_near_the_least": 18, "near_means_within_angstrom": 0.35}}, "in_the_top_angstrom_of_a_cell_of_the_bare_face": "1 O and 1 Mg", "area_angstrom2": 132.0, "film_principal_strains": [-0.0223, -0.0592], "angle_as_laid_between_film_shortest_in_plane_bond_and_face_shortest_repeat_degrees": 0.0, "k_mesh": [3, 2, 1], "electron_barrier_with_HSE06_edges_eV": 4.07, "ceramic_HSE06_gap_on_its_mesh_eV": 6.61, "barrier_range_over_the_middle_atoms_eV": 0.26, "barrier_definition": "The bulk's HSE06 conduction edge, lined up on the electrostatic potential at the slab's middle atoms, less the slab's r²SCAN+rVV10 Fermi level. The range is the span of those atoms' line-ups. That span is between single sites of a thin, relaxed slab, and isn't the mean's error. In 173 test designs the innermost atoms alone moved the mean by at most about 0.25 eV.", "bulk_HSE06_and_r2SCAN_edges_seconds_on_16_CPUs": 3, "crystals": ["Cu₃Au is indexed in Pm-3m, with a = 3.716 Å, as DFT relaxed it. It started from the Crystallography Open Database's entry 9013496, which PET-MAD relaxed first."], "structure_relaxed_by_PET_MAD": {"cell_angstrom": [[8.899, 0.0, 0.0], [0.0, 14.832, 0.0], [0.0, 0.0, 26.887]], "elements": ["O", "O", "O", "O", "O", "O", "O", "O", "O", "O", "O", "O", "O", "O", "O", "Mg", "Mg", "Mg", "Mg", "Mg", "Mg", "Mg", "Mg", "Mg", "Mg", "Mg", "Mg", "Mg", "Mg", "Mg", "O", "O", "O", "O", "O", "O", "O", "O", "O", "O", "O", "O", "O", "O", "O", "Mg", "Mg", "Mg", "Mg", "Mg", "Mg", "Mg", "Mg", "Mg", "Mg", "Mg", "Mg", "Mg", "Mg", "Mg", "O", "O", "O", "O", "O", "O", "O", "O", "O", "O", "O", "O", "O", "O", "O", "Mg", "Mg", "Mg", "Mg", "Mg", "Mg", "Mg", "Mg", "Mg", "Mg", "Mg", "Mg", "Mg", "Mg", "Mg", "O", "O", "O", "O", "O", "O", "O", "O", "O", "O", "O", "O", "O", "O", "O", "Mg", "Mg", "Mg", "Mg", "Mg", "Mg", "Mg", "Mg", "Mg", "Mg", "Mg", "Mg", "Mg", "Mg", "Mg", "Cu", "Cu", "Cu", "Cu", "Cu", "Cu", "Cu", "Cu", "Cu", "Cu", "Cu", "Cu", "Cu", "Cu", "Cu", "Cu", "Cu", "Cu", "Au", "Au", "Au", "Au", "Au", "Au", "Cu", "Cu", "Cu", "Cu", "Cu", "Cu", "Cu", "Cu", "Cu", "Cu", "Cu", "Cu", "Cu", "Cu", "Cu", "Cu", "Cu", "Cu", "Au", "Au", "Au", "Au", "Au", "Au", "Cu", "Cu", "Cu", "Cu", "Cu", "Cu", "Cu", "Cu", "Cu", "Cu", "Cu", "Cu", "Cu", "Cu", "Cu", "Cu", "Cu", "Cu", "Au", "Au", "Au", "Au", "Au", "Au", "Cu", "Cu", "Cu", "Cu", "Cu", "Cu", "Cu", "Cu", "Cu", "Cu", "Cu", "Cu", "Cu", "Cu", "Cu", "Cu", "Cu", "Cu", "Au", "Au", "Au", "Au", "Au", "Au"], "positions_angstrom": [[1.483, 1.483, 5.5], [1.483, 4.45, 5.5], [1.483, 7.416, 5.5], [1.483, 10.383, 5.5], [1.483, 13.349, 5.5], [4.45, 1.483, 5.5], [4.45, 4.45, 5.5], [4.45, 7.416, 5.5], [4.45, 10.383, 5.5], [4.45, 13.349, 5.5], [7.416, 1.483, 5.5], [7.416, 4.45, 5.5], [7.416, 7.416, 5.5], [7.416, 10.383, 5.5], [7.416, 13.349, 5.5], [0.0, -0.0, 5.54], [0.0, 2.966, 5.54], [0.0, 5.933, 5.54], [0.0, 8.899, 5.54], [0.0, 11.866, 5.54], [2.966, -0.0, 5.54], [2.966, 2.966, 5.54], [2.966, 5.933, 5.54], [2.966, 8.899, 5.54], [2.966, 11.866, 5.54], [5.933, -0.0, 5.54], [5.933, 2.966, 5.54], [5.933, 5.933, 5.54], [5.933, 8.899, 5.54], [5.933, 11.866, 5.54], [0.0, 0.0, 7.622], [0.0, 2.966, 7.622], [0.0, 5.933, 7.622], [0.0, 8.899, 7.622], [0.0, 11.866, 7.622], [2.966, 0.0, 7.622], [2.966, 2.966, 7.622], [2.966, 5.933, 7.622], [2.966, 8.899, 7.622], [2.966, 11.866, 7.622], [5.933, 0.0, 7.622], [5.933, 2.966, 7.622], [5.933, 5.933, 7.622], [5.933, 8.899, 7.622], [5.933, 11.866, 7.622], [1.483, 1.483, 7.622], [1.483, 4.45, 7.622], [1.483, 7.416, 7.622], [1.483, 10.383, 7.622], [1.483, 13.349, 7.622], [4.45, 1.483, 7.622], [4.45, 4.45, 7.622], [4.45, 7.416, 7.622], [4.45, 10.383, 7.622], [4.45, 13.349, 7.622], [7.416, 1.483, 7.622], [7.416, 4.45, 7.622], [7.416, 7.416, 7.622], [7.416, 10.383, 7.622], [7.416, 13.349, 7.622], [1.487, 1.482, 9.713], [1.483, 4.449, 9.71], [1.485, 7.416, 9.712], [1.482, 10.384, 9.71], [1.488, 13.351, 9.713], [4.452, 1.484, 9.717], [4.454, 4.452, 9.718], [4.454, 7.419, 9.726], [4.457, 10.378, 9.724], [4.451, 13.349, 9.718], [7.417, 1.485, 9.714], [7.414, 4.452, 9.718], [7.409, 7.42, 9.724], [7.41, 10.378, 9.725], [7.416, 13.348, 9.714], [0.002, 0.001, 9.731], [-0.001, 2.966, 9.736], [0.0, 5.932, 9.733], [-0.001, 8.9, 9.735], [-0.001, 11.868, 9.735], [2.97, 0.001, 9.739], [2.969, 2.966, 9.731], [2.966, 5.931, 9.735], [2.966, 8.901, 9.735], [2.968, 11.868, 9.732], [5.934, 0.001, 9.735], [5.935, 2.967, 9.739], [5.932, 5.933, 9.741], [5.932, 8.9, 9.743], [5.934, 11.866, 9.741], [8.912, 0.0, 11.798], [8.902, 2.964, 11.816], [8.908, 5.935, 11.803], [8.904, 8.898, 11.805], [8.903, 11.872, 11.813], [2.973, 0.003, 11.839], [2.966, 2.969, 11.799], [2.962, 5.924, 11.816], [2.96, 8.907, 11.81], [2.963, 11.864, 11.801], [5.938, 0.0, 11.813], [5.938, 2.969, 11.83], [5.933, 5.94, 11.844], [5.931, 8.893, 11.893], [5.937, 11.865, 11.833], [1.488, 1.487, 11.852], [1.482, 4.451, 11.848], [1.485, 7.417, 11.854], [1.479, 10.379, 11.845], [1.488, 13.344, 11.854], [4.455, 1.485, 11.864], [4.449, 4.444, 11.864], [4.436, 7.408, 11.867], [4.44, 10.393, 11.871], [4.454, 13.352, 11.866], [7.423, 1.479, 11.856], [7.42, 4.444, 11.867], [7.431, 7.408, 11.861], [7.425, 10.395, 11.873], [7.422, 13.358, 11.854], [14.699, 3.823, 14.762], [10.234, 16.2, 14.893], [14.73, 8.775, 14.415], [10.263, 6.308, 14.843], [14.688, 13.728, 14.793], [10.248, 11.262, 14.858], [14.718, 6.274, 14.615], [10.245, 3.798, 14.877], [14.704, 11.232, 14.735], [10.266, 8.753, 14.835], [14.685, 16.161, 14.808], [10.236, 13.695, 14.89], [12.508, 5.062, 14.817], [8.061, 2.587, 14.798], [12.53, 9.999, 14.844], [8.096, 7.53, 14.839], [12.465, 14.944, 14.713], [8.066, 12.47, 14.817], [8.046, 5.059, 14.717], [12.469, 2.588, 14.664], [8.046, 9.999, 14.729], [12.506, 7.535, 14.715], [8.025, 14.945, 14.673], [12.473, 12.469, 14.679], [8.795, 3.836, 17.02], [13.252, 16.192, 16.957], [8.787, 8.779, 17.036], [13.253, 6.303, 16.99], [8.794, 13.726, 17.015], [13.25, 11.252, 16.993], [8.788, 6.301, 17.03], [13.252, 3.826, 16.978], [8.795, 11.242, 17.023], [13.252, 8.773, 16.996], [8.796, 16.186, 17.011], [13.253, 13.72, 16.959], [6.568, 5.074, 16.97], [11.045, 2.595, 17.022], [6.558, 10.008, 16.953], [11.026, 7.538, 17.004], [6.587, 14.955, 16.987], [11.04, 12.482, 17.019], [11.029, 5.068, 17.045], [6.577, 2.598, 17.021], [11.026, 10.008, 17.04], [6.554, 7.546, 16.934], [11.039, 14.954, 17.048], [6.573, 12.478, 17.017], [7.348, 6.306, 19.241], [11.798, 3.834, 19.241], [7.348, 11.25, 19.241], [11.798, 8.778, 19.241], [7.348, 16.194, 19.241], [11.798, 13.722, 19.241], [7.348, 3.834, 19.241], [11.798, 16.194, 19.241], [7.348, 8.778, 19.241], [11.798, 6.306, 19.241], [7.348, 13.722, 19.241], [11.798, 11.25, 19.241], [9.573, 5.07, 19.241], [14.023, 2.598, 19.241], [9.573, 10.014, 19.241], [14.023, 7.542, 19.241], [9.573, 14.958, 19.241], [14.023, 12.486, 19.241], [14.023, 5.07, 19.241], [9.573, 2.598, 19.241], [14.023, 10.014, 19.241], [9.573, 7.542, 19.241], [14.023, 14.958, 19.241], [9.573, 12.486, 19.241], [14.764, 3.834, 21.387], [10.314, 16.194, 21.387], [14.764, 8.778, 21.387], [10.314, 6.306, 21.387], [14.764, 13.722, 21.387], [10.314, 11.25, 21.387], [14.764, 6.306, 21.387], [10.314, 3.834, 21.387], [14.764, 11.25, 21.387], [10.314, 8.778, 21.387], [14.764, 16.194, 21.387], [10.314, 13.722, 21.387], [12.539, 5.07, 21.387], [8.09, 2.598, 21.387], [12.539, 10.014, 21.387], [8.09, 7.542, 21.387], [12.539, 14.958, 21.387], [8.09, 12.486, 21.387], [8.09, 5.07, 21.387], [12.539, 2.598, 21.387], [8.09, 10.014, 21.387], [12.539, 7.542, 21.387], [8.09, 14.958, 21.387], [12.539, 12.486, 21.387]]}, "structure_relaxed_by_DFT": {"cell_angstrom": [[8.899, 0.0, 0.0], [0.0, 14.832, 0.0], [0.0, 0.0, 26.887]], "elements": ["O", "O", "O", "O", "O", "O", "O", "O", "O", "O", "O", "O", "O", "O", "O", "Mg", "Mg", "Mg", "Mg", "Mg", "Mg", "Mg", "Mg", "Mg", "Mg", "Mg", "Mg", "Mg", "Mg", "Mg", "O", "O", "O", "O", "O", "O", "O", "O", "O", "O", "O", "O", "O", "O", "O", "Mg", "Mg", "Mg", "Mg", "Mg", "Mg", "Mg", "Mg", "Mg", "Mg", "Mg", "Mg", "Mg", "Mg", "Mg", "O", "O", "O", "O", "O", "O", "O", "O", "O", "O", "O", "O", "O", "O", "O", "Mg", "Mg", "Mg", "Mg", "Mg", "Mg", "Mg", "Mg", "Mg", "Mg", "Mg", "Mg", "Mg", "Mg", "Mg", "O", "O", "O", "O", "O", "O", "O", "O", "O", "O", "O", "O", "O", "O", "O", "Mg", "Mg", "Mg", "Mg", "Mg", "Mg", "Mg", "Mg", "Mg", "Mg", "Mg", "Mg", "Mg", "Mg", "Mg", "Cu", "Cu", "Cu", "Cu", "Cu", "Cu", "Cu", "Cu", "Cu", "Cu", "Cu", "Cu", "Cu", "Cu", "Cu", "Cu", "Cu", "Cu", "Au", "Au", "Au", "Au", "Au", "Au", "Cu", "Cu", "Cu", "Cu", "Cu", "Cu", "Cu", "Cu", "Cu", "Cu", "Cu", "Cu", "Cu", "Cu", "Cu", "Cu", "Cu", "Cu", "Au", "Au", "Au", "Au", "Au", "Au", "Cu", "Cu", "Cu", "Cu", "Cu", "Cu", "Cu", "Cu", "Cu", "Cu", "Cu", "Cu", "Cu", "Cu", "Cu", "Cu", "Cu", "Cu", "Au", "Au", "Au", "Au", "Au", "Au", "Cu", "Cu", "Cu", "Cu", "Cu", "Cu", "Cu", "Cu", "Cu", "Cu", "Cu", "Cu", "Cu", "Cu", "Cu", "Cu", "Cu", "Cu", "Au", "Au", "Au", "Au", "Au", "Au"], "positions_angstrom": [[1.483, 1.483, 5.5], [1.483, 4.45, 5.5], [1.483, 7.416, 5.5], [1.483, 10.383, 5.5], [1.483, 13.349, 5.5], [4.45, 1.483, 5.5], [4.45, 4.45, 5.5], [4.45, 7.416, 5.5], [4.45, 10.383, 5.5], [4.45, 13.349, 5.5], [7.416, 1.483, 5.5], [7.416, 4.45, 5.5], [7.416, 7.416, 5.5], [7.416, 10.383, 5.5], [7.416, 13.349, 5.5], [0.0, -0.0, 5.54], [0.0, 2.966, 5.54], [0.0, 5.933, 5.54], [0.0, 8.899, 5.54], [0.0, 11.866, 5.54], [2.966, -0.0, 5.54], [2.966, 2.966, 5.54], [2.966, 5.933, 5.54], [2.966, 8.899, 5.54], [2.966, 11.866, 5.54], [5.933, -0.0, 5.54], [5.933, 2.966, 5.54], [5.933, 5.933, 5.54], [5.933, 8.899, 5.54], [5.933, 11.866, 5.54], [0.0, 0.0, 7.622], [0.0, 2.966, 7.622], [0.0, 5.933, 7.622], [0.0, 8.899, 7.622], [0.0, 11.866, 7.622], [2.966, 0.0, 7.622], [2.966, 2.966, 7.622], [2.966, 5.933, 7.622], [2.966, 8.899, 7.622], [2.966, 11.866, 7.622], [5.933, 0.0, 7.622], [5.933, 2.966, 7.622], [5.933, 5.933, 7.622], [5.933, 8.899, 7.622], [5.933, 11.866, 7.622], [1.483, 1.483, 7.622], [1.483, 4.45, 7.622], [1.483, 7.416, 7.622], [1.483, 10.383, 7.622], [1.483, 13.349, 7.622], [4.45, 1.483, 7.622], [4.45, 4.45, 7.622], [4.45, 7.416, 7.622], [4.45, 10.383, 7.622], [4.45, 13.349, 7.622], [7.416, 1.483, 7.622], [7.416, 4.45, 7.622], [7.416, 7.416, 7.622], [7.416, 10.383, 7.622], [7.416, 13.349, 7.622], [1.485, 1.482, 9.723], [1.481, 4.445, 9.715], [1.483, 7.416, 9.714], [1.48, 10.387, 9.713], [1.486, 13.355, 9.722], [4.45, 1.485, 9.727], [4.457, 4.458, 9.735], [4.459, 7.419, 9.741], [4.459, 10.376, 9.734], [4.45, 13.348, 9.728], [7.412, 1.487, 9.723], [7.405, 4.458, 9.736], [7.398, 7.419, 9.737], [7.403, 10.376, 9.736], [7.412, 13.346, 9.723], [0.0, 0.002, 9.716], [-0.002, 2.964, 9.722], [0.001, 5.929, 9.715], [0.001, 8.901, 9.716], [0.0, 11.872, 9.719], [2.966, 0.002, 9.723], [2.965, 2.964, 9.715], [2.96, 5.928, 9.718], [2.96, 8.903, 9.717], [2.963, 11.872, 9.714], [5.932, 0.001, 9.719], [5.932, 2.968, 9.724], [5.93, 5.933, 9.728], [5.93, 8.901, 9.712], [5.932, 11.867, 9.725], [8.903, 0.001, 11.808], [8.896, 2.961, 11.825], [8.904, 5.934, 11.799], [8.9, 8.897, 11.8], [8.901, 11.876, 11.818], [2.969, 0.005, 11.862], [2.96, 2.967, 11.809], [2.952, 5.921, 11.814], [2.955, 8.912, 11.806], [2.957, 11.869, 11.804], [5.93, -0.002, 11.823], [5.933, 2.975, 11.849], [5.924, 5.956, 11.924], [5.925, 8.894, 11.939], [5.932, 11.857, 11.858], [1.478, 1.488, 11.828], [1.474, 4.452, 11.815], [1.48, 7.418, 11.823], [1.474, 10.383, 11.811], [1.48, 13.347, 11.829], [4.453, 1.483, 11.829], [4.432, 4.439, 11.841], [4.398, 7.407, 11.832], [4.418, 10.407, 11.834], [4.45, 13.356, 11.832], [7.416, 1.48, 11.826], [7.426, 4.436, 11.845], [7.453, 7.408, 11.824], [7.44, 10.408, 11.838], [7.419, 13.359, 11.826], [14.725, 3.823, 14.627], [10.246, 16.212, 14.814], [14.758, 8.796, 14.109], [10.299, 6.32, 14.746], [14.692, 13.749, 14.669], [10.254, 11.265, 14.773], [14.76, 6.274, 14.236], [10.262, 3.809, 14.798], [14.728, 11.261, 14.552], [10.294, 8.762, 14.735], [14.695, 16.172, 14.685], [10.246, 13.701, 14.808], [12.546, 5.078, 14.734], [8.088, 2.6, 14.675], [12.57, 10.003, 14.763], [8.127, 7.54, 14.725], [12.452, 14.952, 14.531], [8.087, 12.475, 14.709], [8.072, 5.074, 14.643], [12.477, 2.604, 14.551], [8.047, 9.999, 14.669], [12.561, 7.546, 14.66], [8.044, 14.953, 14.576], [12.476, 12.472, 14.58], [8.799, 3.841, 16.913], [13.263, 16.189, 16.827], [8.788, 8.776, 16.922], [13.264, 6.303, 16.89], [8.801, 13.725, 16.9], [13.262, 11.256, 16.87], [8.79, 6.307, 16.917], [13.261, 3.825, 16.86], [8.798, 11.242, 16.921], [13.256, 8.773, 16.905], [8.803, 16.191, 16.896], [13.264, 13.728, 16.836], [6.558, 5.077, 16.825], [11.061, 2.597, 16.912], [6.553, 10.008, 16.836], [11.037, 7.542, 16.896], [6.596, 14.957, 16.865], [11.054, 12.485, 16.91], [11.038, 5.072, 16.933], [6.584, 2.601, 16.894], [11.034, 10.012, 16.927], [6.548, 7.542, 16.768], [11.051, 14.957, 16.931], [6.577, 12.481, 16.884], [7.369, 6.308, 19.092], [11.819, 3.836, 19.092], [7.369, 11.252, 19.092], [11.819, 8.78, 19.092], [7.369, 16.196, 19.092], [11.819, 13.724, 19.092], [7.369, 3.836, 19.092], [11.819, 16.196, 19.092], [7.369, 8.78, 19.092], [11.819, 6.308, 19.092], [7.369, 13.724, 19.092], [11.819, 11.252, 19.092], [9.594, 5.072, 19.092], [14.044, 2.6, 19.092], [9.594, 10.016, 19.092], [14.044, 7.544, 19.092], [9.594, 14.96, 19.092], [14.044, 12.488, 19.092], [14.044, 5.072, 19.092], [9.594, 2.6, 19.092], [14.044, 10.016, 19.092], [9.594, 7.544, 19.092], [14.044, 14.96, 19.092], [9.594, 12.488, 19.092], [14.785, 3.836, 21.238], [10.336, 16.196, 21.238], [14.785, 8.78, 21.238], [10.336, 6.308, 21.238], [14.785, 13.724, 21.238], [10.336, 11.252, 21.238], [14.786, 6.308, 21.238], [10.336, 3.836, 21.238], [14.786, 11.252, 21.238], [10.336, 8.78, 21.238], [14.786, 16.196, 21.238], [10.336, 13.724, 21.238], [12.561, 5.072, 21.238], [8.111, 2.6, 21.238], [12.561, 10.016, 21.238], [8.111, 7.544, 21.238], [12.561, 14.96, 21.238], [8.111, 12.488, 21.238], [8.111, 5.072, 21.238], [12.561, 2.6, 21.238], [8.111, 10.016, 21.238], [12.561, 7.544, 21.238], [8.111, 14.96, 21.238], [12.561, 12.488, 21.238]]}, "run_times": ["search of a film's placings with PET-MAD (216 atoms): 205 s on 16 vCPUs (AMD EPYC).", "r²SCAN+rVV10 relaxation of a slab, 5 runs (96 to 216 atoms): 86 to 1,424 s each on 16 vCPUs (AMD EPYC, Intel Xeon).", "r²SCAN+rVV10 levels of a slab (216 atoms): 232 s on 16 vCPUs (AMD EPYC)."]}